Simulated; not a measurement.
{"formula": "Rb3PdH5", "space_group": "P4/mbm", "property": "point defect", "of": {"defect": "Ca on Rb's site", "site": ["Rb", "4h", 0.1841, 0.6841, 0.5]}, "method": {"name": "DD-RSH-CAM supercell at one k-point, with the atoms held where r²SCAN left them after a search in PBEsol, and corrected for its size", "program": "VASP 6.6.1, with our DFT code for the band gap and the permittivities, and pydefect 0.10.1 for the correction", "known_error": "Seventeen donors' levels were 0.19 eV from measured ones on average, but the six deeper than 0.1 eV were 0.4 off and the worst 1.7."}, "notes": ["Charges from +1 to −1 were calculated, in a supercell of 54 atoms whose images lie 9.8 Å apart. There, at one mean-value k-point, away from Γ, VASP relaxed twelve defect structures with PBEsol, and then, with r²SCAN, the best at each charge that the defect held. A relaxation stops, often at its first step in the second functional, once it is predicted to gain under 4 meV more in the first or 8 meV in the second, and that gain is counted. One that runs out of steps may have up to 50 meV left. The size correction (after Kumagai and Oba) uses a static permittivity of 7.9 to 8.9 by axis. Of two sites it is on the one that is lowest at a charge of +1, by 0.50 eV in PBEsol. Its other charges were started only there, and on another site its levels may differ.", "VASP then ran DD-RSH-CAM on four of the defect's structures and on the perfect cell, with the atoms held. Those are the states that were stable in r²SCAN or might become so, and the hybrid hasn't tested any other charge. The valence-band top is the perfect cell's highest level, moved by r²SCAN's step from its k-point to the true top, and the gap of 5.4 eV is DD-RSH-CAM's by our DFT code. DD-RSH-CAM's share of exact exchange falls from 100% at short range to 33% at long range, which is the inverse of the crystal's electronic permittivity, and is half way between at 0.4 Å. Where a band edge is made of d levels whose shell isn't full, DD-RSH-CAM's gap can be far too wide: by 1 to 3 eV in the monoxides from MnO to NiO (Liu et al., 2020, J. Phys.: Condens. Matter 32, 015502). In our tests it is 0.7 eV too wide in TiO₂, whose shell is empty, and in LiCoO₂, whose cobalt has no moment, it is 6.5 eV where HSE06 gives 4.2.", "Only the nearest neighbours are listed, so longer bonds may be left out.", "The remaining notes are on the crystal's structure and ground state.", "The gap in r²SCAN is typically 20 to 30% too narrow, by our tests."], "caution": "Some of these results are doubtful; see the notes after them.", "structure": {"cell": {"a": 7.727, "c": 6.024}, "sites": [["Rb", "2a", 0, 0, 0], ["Rb", "4h", 0.1841, 0.6841, 0.5], ["Pd", "2d", 0, 0.5, 0], ["H", "2b", 0, 0, 0.5], ["H", "8k", 0.3922, 0.8922, 0.1911]], "relaxed_in": "r²SCAN", "starting_structure": "a measured one, of the deuterated compound, from the Crystallography Open Database"}, "values": {"host_band_gap_eV": 5.37, "stable_charges": [1, 0, -1], "further_charges_may_be_stable": true, "transition_levels": [{"charges": "+1/0", "above_valence_band_eV": 4.32, "below_conduction_band_eV": 1.05}, {"charges": "0/-1", "above_valence_band_eV": 4.65, "below_conduction_band_eV": 0.71}]}, "ground_state": {"method": "r²SCAN", "program": "our DFT code", "energy_above_hull_meV_per_atom": 0, "magnetic_order": "none"}, "notes_on_the_results": {"notes": ["As the Fermi level rises through the gap, the defect's charge goes from +1 to 0, then −1. (+1/0) lies 4.32 eV above the valence-band top and 1.05 eV below the conduction-band bottom. (0/−1) lies 4.65 eV above the valence-band top and 0.71 eV below the conduction-band bottom.", "Counting from the valence-band top, the study from r²SCAN's energies, in HSE06's gap of 3.8 eV, has (+1/0) at 2.58 eV. That puts (+1/0) 1.22 eV below HSE06's conduction-band bottom. That study's energy at a charge of 0 isn't plain r²SCAN's, whose self-interaction tends to spread a carrier. The trapped electron's energy is taken from its orbital, as calculated in the same structure without that carrier. Not all of that study's levels are settled.", "At a charge of +1, it has 8 H at 2.33 to 2.76 Å, where Rb had 8 H at 2.83 to 2.98 Å. At a charge of 0, with one unpaired electron and 69% of the atoms' spin on one Pd, it has 8 H at 2.31 to 2.98 Å, where Rb had 8 H at 2.83 to 2.98 Å. At a charge of −1, it has 7 H at 2.28 to 2.88 Å, where Rb had 8 H at 2.83 to 2.98 Å (of which 2 H are now 3.38 to 4.25 Å away), and lies 0.4 Å off the site, and 2 H atoms have moved 2.1 to 2.4 Å off their sites.", "With self-interaction taken out, the study in r²SCAN traps an electron 1.22 eV from the conduction-band bottom, at a charge of 0. Methods can differ by half an eV or more on such a carrier, even on one structure.", "At a charge of −1 the extra electrons spread widely from each of the search's usual starting structures that settled in PBEsol, whose conduction band lies too low. So four distorted starting structures were relaxed again at a k-point where that band lies 0.31 eV higher. The lowest structure that kept those electrons localised was relaxed in r²SCAN at the usual k-point, and kept them there too.", "No starting structure put a second electron into the first one's distortion, so a state with two may lie lower than any here, which would deepen its level or add one.", "In the study in r²SCAN, the last electron at a charge of −1 is bound hardly more deeply, if at all, than one that traps itself in the perfect crystal, which gains 0.57 eV with its self-interaction avoided. So it may belong or pass to the host, and that charge may not be stable."]}, "run_times": {"this_property": ["Our DFT code, r²SCAN DFPT permittivity and Born charges with their ground state (18 atoms, 36 k-points, further k-points of its own for the field's response): 11 s on 16 vCPUs (AMD EPYC).", "Our DFT code, RPA@r²SCAN dielectric matrix at one q-point with its ground state (18 atoms, 2 k-points, 1,500 empty bands, 150 eV screening cutoff): 26 s on 16 vCPUs (AMD EPYC).", "Our DFT code, DD-RSH-CAM single point (18 atoms, 3×3×3 k-mesh): 57 s on 16 vCPUs (Intel Xeon).", "Our DFT code, DD-RSH-CAM's screened stand-in single point with band energies (18 atoms, 3×3×3 k-mesh, bands at 2 k-points): 72 s on 16 vCPUs (Intel Xeon).", "Our DFT code, r²SCAN single point (18 atoms, 36 k-points): 14 s on 4 vCPUs (Intel Xeon).", "Our DFT code, HSE06 single point with band energies (18 atoms, 3×3×3 k-mesh, bands at 2 k-points): 23 s on 16 vCPUs (AMD EPYC).", "Our DFT code, r²SCAN single point with band energies (18 atoms, 54 k-points, bands at 4 k-points): 17 s on 4 vCPUs (Intel Xeon).", "Our DFT code, r²SCAN DFPT Γ-point phonons, permittivity and Born charges with their ground state (18 atoms, 36 k-points, further k-points of its own for the field's response): 17 s on 16 vCPUs (AMD EPYC).", "pydefect, finite-size charge corrections, 20 runs: 2 to 4 s each on 4 vCPUs (AMD EPYC), summing to 45 s.", "Its runs, timed or not, include those on the perfect crystal, and the semilocal search for the defect's structures."]}}